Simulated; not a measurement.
{"formula": "MgInCrS4", "space_group": "Imma", "property": "altermagnetism and spin splitting", "method": {"name": "r²SCAN", "program": "dft", "known_error": "Its classing of a given order agreed with a second analysis for all 137 antiferromagnets in our tests, so it is as sure as the calculated order and structure."}, "notes": ["The remaining notes are on the crystal's structure and ground state.", "r²SCAN can choose the wrong magnetic order, or give one to a crystal that really has none."], "caution": "The crystal's structure or ground state is in some doubt; see the notes after the results.", "structure": {"cell": {"a": 7.335, "b": 7.45, "c": 10.584}, "sites": [["Mg", "4e", 0, 0.25, 0.6246], ["In", "4a", 0, 0, 0], ["Cr", "4c", 0.25, 0.25, 0.25], ["S", "8h", 0, 0.0291, 0.2478], ["S", "8i", 0.2428, 0.25, 0.0199]], "relaxed_in": "r²SCAN", "starting_structure": "a calculated one from the Materials Project"}, "values": {"is_altermagnet": false, "largest_spin_moment_within_a_sphere_μB": 2.79, "best_other_order_less_best_altermagnet_meV_per_magnetic_atom": -27}, "ground_state": {"method": "r²SCAN", "program": "dft", "energy_above_hull_meV_per_atom": 24, "magnetic_order": "antiferromagnetic"}, "notes_on_the_results": {"notes": ["In the calculated order, spins are parallel out to 3.67 Å, and opposed in all of the Cr–Cr pairs at 6.47 Å and in none at 7.33 Å. The real crystal's pattern can be another.", "It isn't an altermagnet, since a translation takes one spin's atoms to the other's, which makes the two spins' bands the same at every k-point. Of the orders that were searched, the best altermagnet lies 27 meV per Cr higher. That compares the best order of each sort on the structure and k-points of the search's rougher runs, and so leaves out what each gains by relaxing.", "The remaining notes are on the crystal's structure and ground state.", "Without a U, the gap in r²SCAN of a compound with moments on an open d shell can be several times too narrow."]}}